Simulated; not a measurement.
{"formula": "V2O3", "space_group": "P1", "property": "refractive index and optical absorption", "method": {"name": "r²SCAN+U by independent particles, moved to HSE06's gap, without excitons, local fields, phonons or spin–orbit coupling", "program": "dft", "known_error": "We have no test on magnets, and in our tests on 54 other crystals with direct gaps over 1.2 eV, it missed the refractive index measured below the gap by 3% on average."}, "notes": ["The onsets share the error of HSE06's gap. In our tests on seven magnetic oxides of Ti or V, HSE06's gap was 0.9 to 2.2 eV wider than the measured one.", "The remaining notes are on the crystal's structure and ground state.", "In our tests on oxides, the gap in r²SCAN with a U missed measured ones by 0.5 eV on average, and was about as often too wide as too narrow.", "r²SCAN+U can choose the wrong magnetic order, or give one to a crystal that really has none.", "With a U, an order of the d orbitals can distort a crystal far more than it really does."], "caution": "Some of these results are doubtful; see the notes after them.", "structure": {"cell": {"a": 2.984, "b": 5.089, "c": 7.014, "alpha": 94.64, "beta": 102.21, "gamma": 90.37}, "sites": [["V", "1a", 0, 0, 0], ["V", "1a", 0.153, 0.4278, 0.324], ["V", "1a", 0.4472, 0.4882, 0.914], ["V", "1a", 0.7965, 0.9592, 0.5875], ["O", "1a", 0.0299, 0.6508, 0.0884], ["O", "1a", 0.2155, 0.1115, 0.4521], ["O", "1a", 0.4048, 0.8348, 0.8028], ["O", "1a", 0.5562, 0.2244, 0.1262], ["O", "1a", 0.7125, 0.6168, 0.4533], ["O", "1a", 0.8945, 0.2654, 0.8008]], "relaxed_in": "r²SCAN+U (U = 1 eV on V)", "starting_structure": "a calculated one from the Open Quantum Materials Database"}, "values": {"refractive_index_at_long_wavelengths": 2.35, "electronic_permittivity": 5.52, "refractive_index_at_589_nm": 2.54, "refractive_index_at_589_nm_by_polarisation": {"at 48° from c": 2.44, "at 37° from a": 2.47, "at 10° from b": 2.7}, "birefringence_at_long_wavelengths": 0.216, "birefringence_at_589_nm": 0.257, "abbe_number": null, "onset_of_direct_absorption_at_1_per_μm_eV": 2.54, "onset_above_band_gap_eV": 0.03, "onset_of_direct_absorption_at_10_per_μm_eV": 2.59, "direct_absorption_at_589_nm_per_μm": 0, "efficiency_of_an_ideal_solar_cell_0.5_μm_thick_by_direct_absorption_percent": 11.5}, "ground_state": {"method": "r²SCAN+U", "program": "dft", "energy_above_hull_meV_per_atom": 60, "magnetic_order": "antiferromagnetic", "kind_of_order_is_decided_in_this_method": false}, "notes_on_the_results": {"notes": ["Every transition is moved up by 1.45 eV, which makes the least direct gap 2.54 eV, as in HSE06. The band gap in HSE06 is 2.51 eV, and without phonons nothing is absorbed between the two.", "The transition across r²SCAN+U's least direct gap is weak: its Kane energy 2|p|²/m is 0.02 eV, as a mean over polarisations. No transition at that point up to 3.0 eV higher has a mean Kane energy of 1 eV. But absorption is strong just above that gap, so the transition across the least direct gap doesn't describe the edge.", "Up to 10 eV, the mean ε₂, smoothed by 0.1 eV, has peaks of 3.6 at 3.0 eV, 3.9 at 5.9 eV and 7.1 at 9.2 eV.", "The mean index rises by 0.5213 from 656 to 486 nm, for an Abbe number of 3.0, which doesn't count, since the crystal absorbs at or near those wavelengths.", "Sunlight (AM1.5G) offers 6.1 mA/cm² above the band gap of 2.51 eV, of which a film 500 nm thick on a mirror, with no reflection at its front, absorbs 5.7. With only the radiative loss of a perfect absorber with that gap, a film's efficiency would be 11.5%. That is as uncertain as the absorption near the edge.", "The shift exceeds the gap that it corrects, so the strength of the absorption near the edge is uncertain. Where that absorption is strong, the index is uncertain too, even at long wavelengths. In a magnet one shift for all transitions is crude, and those within an ion's own shell, which colour many such crystals, are missing.", "The remaining notes are on the crystal's structure and ground state.", "The crystal's structure is within 0.1 Å of space group Cm.", "The crystal's relaxation began in space group Cm with 10 atoms in the primitive cell, and didn't keep that symmetry.", "The crystal lies 60 meV per atom above another structure of this formula, a measured one (COD 1532125) in space group C2/c.", "The magnetic order is undecided, since the lowest states are too close to rank with confidence.", "In rougher runs, whose k-points may differ, another magnetic order lies level with the one that is given, and has a gap in r²SCAN+U that is about 0.4 eV narrower.", "Against the structure on which the magnetic orders were first compared, the lowest one's relaxation strains the crystal by up to 1.6% and shifts atoms by up to 0.06 Å."]}, "run_times": {"this_property": ["HSE06 single point with band energies (20 atoms, 36 k-points, bands at 8 k-points, spin-polarised): 76 s on 16 vCPUs (AMD EPYC).", "r²SCAN+U single point with independent-particle optics (20 atoms, 192 k-points, 178 bands, k·p interpolation between the k-points, spin-polarised): 2.8 min on 16 vCPUs (AMD EPYC).", "r²SCAN+U single point with independent-particle optics (20 atoms, 192 k-points, 1 k-point for the optics, 65 empty bands, spin-polarised): 3.1 min on 16 vCPUs (AMD EPYC).", "Together these used 1.9 vCPU-hours."]}}